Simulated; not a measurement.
{"film": "amorphous HfAl₂O₅", "guest": "Sc", "charge": "+3", "method": "Plane-wave PAW DFT in our DFT code, at Γ, in fixed periodic cells with one added atom of the guest. Many starts were proposed by a learned potential, and r²SCAN found every structure here, with a cutoff of 330 eV, coarse grids and a held total spin. Energies are single points at those structures, with a free spin and the program's search for lower electronic states, in r²SCAN, r²SCAN+rVV10 and PBEsol at 570 eV, and in HSE06 and DD-PBE0 at 510 eV. (The cutoffs are smooth, and the program's warnings quote their upper ends, 10% higher.) Another method may prefer another site, spin or path than r²SCAN's. DD-PBE0 is PBE0 with 1/ε∞ of exact exchange, here 0.3. A full shell with a wide gap was tested for a magnetic state only in r²SCAN. There is no spin–orbit coupling, and no thermal or zero-point term. A cell's highest filled and lowest empty Kohn–Sham levels are given where they lie at the guest, shifted for its images, which can put them outside the gap.", "cells": "The film is modelled by 6 periodic cells, with no surface, which were chosen from 8 for a low energy and a wide gap. First the learned potential PET-MAD-S 1.6 quenched them from the melt at a median rate of about 70 K/ps, with springs to keep hot anions from pairing. r²SCAN, in an earlier build of our DFT code, then aged each by keeping whichever of over 100 local disturbances lowered it, and r²SCAN+rVV10 relaxed it to zero stress. This record uses 2 of them.", "check_against_measurements": "This film and charge haven't been checked. In the method's main check, which it missed, singly charged ions' barriers in SiO₂ and As₂Se₃ were about a quarter too low. Six looser comparisons were from 56% too low to 31% too high, and four disputed or doubtful measurements were missed by factors of 2 to 9.", "known_errors": "Cells' barriers scatter by a median 21% of their mean. A missed chain leaves a barrier too high, and a missed site too low. Searched twice as hard from another seed, 11 barriers under 2.8 eV moved by a mean of 7% (37% at worst). Higher ones are usually too high: 11 moved by a mean of 12% (39% at worst), mostly downwards. The RPA, at r²SCAN's structures, differed from 113 full shells' barriers by a mean of 4%, and VASP's r²SCAN from 14 barriers by 1%. In cells four times as large, 9 barriers at charge +1 moved by a mean of 1.4%, and 3 other saddles weren't found again. Real films have rarer and deeper traps, and other defects, than a few small cells do.", "film_alone": {"atoms_in_a_cell": {"Al": 28, "Hf": 14, "O": 70}, "density_g_per_cm3": 5.83, "r²SCAN_permittivity_at_Γ_as_a_median_of_three_cells": {"static": 13.56, "optical": 3.38}, "gap_at_Γ_eV": {"r²SCAN": 4.77, "r²SCAN+rVV10": 4.72, "PBEsol": 4.12, "HSE06": 5.89, "DD-PBE0": 7.15}}, "definitions": "A cell's barrier is the highest top on the lowest chain of hops found that takes the guest from its lowest site to a site at least 10 Å away, and counts from the lowest site. The search, in r²SCAN, pulled the guest from the low sites in many directions, ran elastic bands between some of them, converged the saddles that mattered, and relaxed to both sides of each. The other methods were run only at the first site and r²SCAN's one or two highest tops, so they can miss their own highest. It's that atom's own barrier, with no field and no other defect. The charge is the whole cell's, and the barrier has no correction for its images. The film's strain energy is that of its atoms as they stand, with the guest taken away, over the untouched film. Its lasting change compares the last site with the first, each emptied and relaxed. Two of the film's atoms count as bonded up to 0.33 Å over their covalent radii's sum, unless both are Si, Ge, B or P and they share two or more N, O or C neighbours. A bond is listed as broken or made only if their distance also changes by over 0.5 Å, and a metal's contacts with metals, Si or Ge aren't listed.", "this_charge's_mean_energy_over_the_stablest_at_mid-gap_eV": {"r²SCAN": 0.0, "HSE06": 0.0}, "methods_spread_percent_of_r²SCAN's": 6, "methods_agree_on_the_cells'_order": true, "by_cell": {"cell 1": {"search": "12 paths that a learned potential proposed, 1515 pulls and 42 bands met 352 sites and 98 converged saddles, in 44,650 force calls, of which the last 7,406 gained little or nothing. It had gone on from a lower site that was found after it first ended.", "r²SCAN": {"lowest_site": {"film's_bonds_changed": {"broken": {"Al–O": 12, "Hf–O": 2}, "made": {"Al–O": 6, "Hf–O": 5}}, "neighbours_Å": "O 1.93, O 2.06, O 2.11, O 2.12, O 2.36, O 2.84", "guest's_Bader_charge_e": 2.12, "cell's_moment_μB": 0, "lowest_empty_level": {"over_the_film's_valence_edge_eV": 3.97, "share_on_the_guest": 0.57}, "film's_strain_energy_eV": 4.3, "atoms_within_3.6_Å_of_the_guest_xyz": "O 0.92 1.69 -0.11; O -1.75 0.36 -1.02; O -1.20 0.90 1.49; O 1.96 -0.79 -0.15; O -1.48 -1.76 0.54; O 0.49 -1.37 -2.44; Al 2.62 1.12 0.01; Al -2.48 1.58 0.27; Al -2.15 -0.69 2.00; Al -2.83 -1.12 -0.55; Al 2.07 -1.69 -1.67; O -0.69 -0.94 3.03; O -0.06 1.63 -2.81; Al -1.77 1.17 -2.62; Al 1.16 2.63 -1.83; Al -0.52 0.90 3.29; O 3.08 0.35 1.62; O -3.44 0.00 0.78; O 2.67 1.58 -1.75"}, "highest_top": {"distance_from_the_lowest_site_Å": 5.5, "film's_bonds_changed_since_then": {"broken": {"Al–O": 5}, "made": {"Al–O": 4, "Hf–O": 1}}, "neighbours_Å": "O 1.95, O 1.97, O 1.97, O 2.08, O 2.91", "guest's_Bader_charge_e": 2.08, "cell's_moment_μB": 0, "lowest_empty_level": {"over_the_film's_valence_edge_eV": 3.8, "share_on_the_guest": 0.39}, "film's_strain_energy_eV": 4.77, "atoms_within_3.6_Å_of_the_guest_xyz": "O -1.56 -0.01 -1.18; O -0.49 -0.71 1.77; O 1.55 -1.22 -0.01; O 0.19 1.75 -1.12; Al -1.85 1.72 -0.94; O 1.36 2.04 1.57; Hf 1.22 -1.89 1.98; Al 1.32 0.98 -2.55; O 0.62 -0.63 -2.95; O -2.08 2.20 0.73; O -3.32 -0.84 0.53; Hf 1.39 3.18 -0.12; Al -3.26 -0.47 -1.27; Hf -2.36 -1.23 2.34; O 2.15 -0.28 2.81"}, "hops": [{"top_eV": 1.78, "neighbours_at_the_top_Å": "O 1.97, O 2.17, O 2.19, O 2.22, O 2.23, O 2.33, O 2.74", "next_site_eV": 1.03, "neighbours_there_Å": "O 2.10, O 2.16, O 2.17, O 2.18, O 2.21, O 2.22, O 2.64, O 2.91", "guest_moves_Å": 1.8, "film's_largest_move_Å": 1.5, "lesser_sites_passed": 1}, {"top_eV": 1.93, "neighbours_at_the_top_Å": "O 1.89, O 2.00, O 2.02, O 2.14, O 2.74", "next_site_eV": 0.98, "neighbours_there_Å": "O 1.94, O 2.11, O 2.21, O 2.27, O 2.37, O 2.39, O 2.84", "guest_moves_Å": 2.8, "film's_largest_move_Å": 1.4, "lesser_sites_passed": 1}, {"top_eV": 2.33, "neighbours_at_the_top_Å": "O 1.95, O 1.97, O 1.97, O 2.08, O 2.91", "next_site_eV": 1.45, "neighbours_there_Å": "O 1.94, O 2.04, O 2.07, O 2.17, O 2.19, O 2.81", "guest_moves_Å": 3.4, "film's_largest_move_Å": 0.9, "lesser_sites_passed": 1}, {"top_eV": 1.88, "neighbours_at_the_top_Å": "O 1.92, O 2.03, O 2.04, O 2.08, O 2.45, O 2.88", "next_site_eV": 0.47, "neighbours_there_Å": "O 1.96, O 1.98, O 2.01, O 2.10, O 2.17, O 2.40", "guest_moves_Å": 1.6, "film's_largest_move_Å": 1.3, "lesser_sites_passed": 3}, {"top_eV": 1.73, "neighbours_at_the_top_Å": "O 1.93, O 1.96, O 2.08, O 2.25, O 2.52, O 2.60, O 2.75, O 2.95", "next_site_eV": 1.22, "neighbours_there_Å": "O 1.95, O 2.01, O 2.05, O 2.17, O 2.51, O 2.60, O 2.93", "guest_moves_Å": 2.3, "film's_largest_move_Å": 1.2, "lesser_sites_passed": 4}], "film's_bonds_changed_at_the_end": {"broken": {"Al–O": 5, "Hf–O": 1}, "made": {"Al–O": 5, "Hf–O": 2}}, "lasting_change_in_the_film_eV": -0.14}}, "cell 2": {"search": "15 paths that a learned potential proposed, 1230 pulls and 32 bands met 560 sites and 114 converged saddles, in 53,531 force calls, of which the last 9,772 gained little or nothing. It had gone on from a lower site that was found after it first ended.", "r²SCAN": {"lowest_site": {"film's_bonds_changed": {"broken": {"Al–O": 15, "Hf–O": 13}, "made": {"Al–O": 11, "Hf–O": 15}}, "neighbours_Å": "O 1.95, O 2.06, O 2.07, O 2.21, O 2.22, O 2.36", "guest's_Bader_charge_e": 2.09, "cell's_moment_μB": 0, "film's_strain_energy_eV": 2.69, "atoms_within_3.6_Å_of_the_guest_xyz": "O 0.84 -1.54 0.85; O -2.06 0.00 0.02; O 0.29 1.00 1.79; O 2.16 0.44 -0.12; O 0.14 2.07 -0.79; O 0.76 -0.96 -2.02; Al 1.89 1.72 -1.30; Hf 2.28 -1.83 -0.66; Al -2.54 -0.63 1.58; Hf -0.09 2.97 1.14; Al -2.94 -0.47 -1.46; O -2.03 -1.87 -2.00; Al -0.35 -2.42 -2.49; Hf 2.73 1.02 2.00; O -2.18 -2.34 1.50; O 0.67 -3.25 -1.24; O -1.86 0.14 3.03"}, "highest_top": {"distance_from_the_lowest_site_Å": 6.6, "film's_bonds_changed_since_then": {"broken": {"Al–O": 2, "Hf–O": 5}, "made": {"Al–O": 4, "Hf–O": 2}}, "neighbours_Å": "O 1.94, O 1.95, O 2.01, O 2.08, O 2.41", "guest's_Bader_charge_e": 2.01, "cell's_moment_μB": 0, "lowest_empty_level": {"over_the_film's_valence_edge_eV": 3.09, "share_on_the_guest": 0.48}, "film's_strain_energy_eV": 5.38, "atoms_within_3.6_Å_of_the_guest_xyz": "O -0.94 1.70 -0.12; O 1.21 -1.11 -1.06; O 0.23 -1.23 1.57; O 1.64 1.27 -0.07; O -1.57 -1.80 -0.29; Al 2.62 -0.58 -0.07; Hf -1.76 -1.35 1.69; Al 0.53 2.78 0.09; Hf -0.20 -2.42 -1.71; O -1.83 0.67 2.39; O -3.09 0.03 -0.42; O -1.11 -0.96 -2.81; O -0.64 1.73 -2.65; Hf -2.45 1.62 -1.61; Al -1.88 2.32 1.63; O 2.93 -0.08 1.73; O -0.30 3.21 1.57"}, "hops": [{"top_eV": 2.57, "neighbours_at_the_top_Å": "O 2.02, O 2.05, O 2.11, O 2.13, O 2.85, O 2.86, O 2.88", "next_site_eV": 1.86, "neighbours_there_Å": "O 1.98, O 2.07, O 2.09, O 2.10, O 2.37", "guest_moves_Å": 2.0, "film's_largest_move_Å": 1.7, "lesser_sites_passed": 2}, {"top_eV": 2.99, "neighbours_at_the_top_Å": "O 1.92, O 1.97, O 2.15, O 2.30, O 2.39, O 2.72", "next_site_eV": 0.46, "neighbours_there_Å": "O 2.03, O 2.06, O 2.08, O 2.09, O 2.10, O 2.72", "guest_moves_Å": 4.2, "film's_largest_move_Å": 1.8, "lesser_sites_passed": 1}, {"top_eV": 1.22, "neighbours_at_the_top_Å": "O 2.10, O 2.10, O 2.11, O 2.16, O 2.34, O 2.38, O 2.79", "next_site_eV": 0.54, "neighbours_there_Å": "O 2.08, O 2.08, O 2.10, O 2.23, O 2.31, O 2.54, O 2.82, O 2.94", "guest_moves_Å": 1.0, "film's_largest_move_Å": 1.2}, {"neighbours_at_the_top_Å": "O 1.94, O 1.95, O 2.01, O 2.08, O 2.41", "next_site_eV": 1.61, "neighbours_there_Å": "O 2.02, O 2.18, O 2.20, O 2.22, O 2.26, O 2.29, O 2.35", "guest_moves_Å": 4.7, "film's_largest_move_Å": 0.9, "lesser_sites_passed": 3}, {"top_eV": 2.38, "neighbours_at_the_top_Å": "O 1.90, O 2.06, O 2.19, O 2.34, O 2.41", "next_site_eV": 1.47, "neighbours_there_Å": "O 1.90, O 2.06, O 2.17, O 2.26, O 2.32, O 2.75", "guest_moves_Å": 2.2, "film's_largest_move_Å": 1.4, "lesser_sites_passed": 2}, {"top_eV": 3.09, "neighbours_at_the_top_Å": "O 1.97, O 2.09, O 2.12, O 2.20, O 2.23", "next_site_eV": 0.98, "neighbours_there_Å": "O 1.91, O 2.05, O 2.12, O 2.13, O 2.51", "guest_moves_Å": 1.0, "film's_largest_move_Å": 1.6}], "film's_bonds_changed_at_the_end": {"broken": {"Al–O": 1, "Hf–O": 6}, "made": {"Al–O": 1, "Hf–O": 4}}, "lasting_change_in_the_film_eV": 0.63}}}, "run_times": ["further relaxations at one charge, in r²SCAN at the searches' cutoff, in our DFT code, 2 runs (113 atoms): 73 to 77 s each on one H100.", "a stretch of the search for hops, in r²SCAN at the searches' cutoff, in our DFT code, 11 runs (113 atoms): 365 to 2,601 s each on one H100.", "searches for saddles and their ends with a learned potential, and not DFT, 8 runs (113 atoms): 463 to 844 s each on one shared H100.", "saddles from proposed paths, in r²SCAN at the searches' cutoff, in our DFT code, 4 runs (113 atoms): 76 to 244 s each on one H100.", "relaxations of the film with the guest taken out, in r²SCAN at the searches' cutoff, in our DFT code, 4 runs (112 atoms): 480 to 606 s each on 4 vCPUs (AMD EPYC 9755).", "single points in r²SCAN, with the search for lower states, in our DFT code, 10 runs (112 to 113 atoms): 142 to 726 s each on 8 vCPUs (AMD EPYC 9755).", "bands that could complete a lower chain, in r²SCAN at the searches' cutoff, in our DFT code, 3 runs (113 atoms): 46 to 87 s each on one H100.", "single points in r²SCAN, then r²SCAN+rVV10, then PBEsol, with the search for lower states, in our DFT code, 4 runs (113 atoms): 157 to 199 s each on 8 vCPUs (AMD EPYC 9755).", "single points in HSE06, then DD-PBE0, with the search for lower states, in our DFT code, 4 runs (113 atoms): 21 to 27 s each on one H100."]}